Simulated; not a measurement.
{"material": "amorphous As₇Ge₇S₄₃Te₄₃", "nominal_atomic_percent": {"As": 7.0, "Ge": 7.0, "S": 43.0, "Te": 43.0}, "how_its_cells_were_made": "A learned potential (a NEP) cooled 6 melts of about 100 atoms (starting temperature 1200 K) at 0.7 K/ps, under 0.3 GPa, and another, PET-MAD, annealed them. VASP, in r²SCAN+rVV10 without spin, then relaxed each glass's atoms and volume at 0 K. The melts were cooled under a load, which was chosen to bring six trial glasses near their measured densities. So fast a quench leaves more disorder than a real glass has, and the composition may really crystallise or unmix.", "cell": "Number 5 of 6. One cell's values scatter about the glass's.", "atoms_in_the_cell": {"As": 6, "Ge": 7, "S": 42, "Te": 42}, "structure": {"method": "A learned potential's quench, last relaxed in r²SCAN+rVV10 by our DFT code.", "cubic_cell_side_angstrom": 14.384, "positions_angstrom": {"As": [[0.85, 4.24, 8.4], [12.1, 8.0, 10.21], [8.84, 7.08, 11.03], [4.26, 13.83, 2.42], [5.46, 0.02, 10.74], [5.81, 12.31, 13.82]], "Ge": [[13.68, 13.57, 6.88], [13.36, 10.39, 8.24], [2.2, 13.71, 5.18], [12.47, 8.48, 6.11], [7.22, 14.31, 7.83], [1.88, 1.16, 8.08], [12.43, 4.95, 6.34]], "S": [[0.21, 12.73, 5.01], [11.72, 0.76, 3.82], [2.0, 1.35, 4.28], [10.09, 8.95, 10.63], [7.99, 6.54, 9.05], [13.2, 2.7, 11.25], [13.12, 9.99, 10.42], [14.01, 11.96, 13.37], [11.92, 4.28, 4.34], [2.78, 3.17, 7.71], [12.72, 7.05, 12.16], [7.16, 8.4, 11.92], [5.95, 12.91, 9.04], [6.48, 13.9, 2.77], [1.48, 12.25, 14.15], [7.49, 14.35, 11.85], [5.99, 1.73, 7.39], [7.79, 11.24, 6.15], [3.68, 12.43, 4.14], [11.58, 3.55, 7.88], [1.63, 6.32, 9.04], [4.34, 11.91, 1.04], [1.82, 0.67, 10.28], [14.22, 12.4, 8.67], [14.27, 1.08, 0.56], [11.46, 10.29, 7.05], [6.73, 10.56, 4.6], [3.18, 10.99, 9.35], [11.31, 6.8, 6.98], [2.21, 9.95, 10.76], [1.97, 6.28, 11.04], [11.46, 13.52, 6.57], [11.18, 1.02, 5.78], [0.29, 5.18, 6.37], [6.74, 5.58, 2.55], [14.2, 1.31, 7.24], [7.93, 13.34, 5.94], [0.11, 8.91, 7.02], [4.31, 13.16, 12.22], [4.05, 1.76, 4.47], [3.06, 13.86, 7.23], [9.06, 0.57, 8.97]], "Te": [[10.84, 2.02, 0.82], [9.97, 8.03, 0.47], [8.59, 4.36, 5.92], [12.34, 4.55, 9.95], [10.0, 12.8, 9.38], [1.25, 2.77, 11.32], [4.37, 7.73, 4.35], [1.96, 0.25, 13.95], [0.28, 5.04, 0.14], [12.71, 11.65, 1.13], [6.82, 0.19, 0.46], [7.66, 2.36, 4.34], [8.27, 12.08, 11.52], [6.64, 6.66, 0.42], [10.46, 12.22, 13.98], [12.69, 8.22, 3.5], [3.86, 9.32, 12.61], [10.38, 4.47, 13.68], [10.57, 11.4, 3.62], [8.31, 10.18, 2.53], [8.43, 3.58, 1.89], [9.88, 14.0, 2.75], [4.15, 3.1, 0.47], [5.34, 7.66, 8.62], [4.41, 6.35, 11.51], [5.62, 9.05, 1.23], [9.26, 3.51, 11.37], [10.98, 0.3, 12.97], [4.89, 5.58, 5.92], [4.5, 3.95, 3.46], [3.7, 9.56, 7.36], [12.44, 8.85, 13.89], [0.3, 3.03, 1.92], [1.6, 7.52, 3.73], [4.84, 3.55, 10.84], [1.6, 9.66, 2.03], [7.11, 3.74, 8.3], [10.85, 6.26, 2.8], [6.4, 9.87, 10.17], [1.43, 8.56, 13.87], [3.1, 5.59, 0.13], [6.79, 3.31, 12.79]]}}, "density": {"method": "The volume that VASP's r²SCAN+rVV10 gave after the learned potential's quench.", "known_error": "It was about 4% under the measured density in 32 chalcogenide glasses and films.", "g_per_cm3": 4.28}, "thermal_conductivity": {"method": "Calculated by the harmonic theory of Allen and Feldman, in r²SCAN+rVV10 without spin, by our plane-wave PAW DFT code. That relaxed the cell's atoms again at its volume, to 0.003 eV/Å, and found its force constants by perturbation theory, at 300 eV and Γ. They were interpolated to 4×4×4 wavevectors. The long-ranged forces of the Born charges are left out in this cell, where the filled and empty levels at that k-point, which may be a defect's, lie within 0.5 eV, and the levels there are smeared by 0.05 eV. A mode's diffusivity sums its couplings to the others by the heat flux, and we gave that sum's delta function a Gaussian's standard deviation of 0.42 meV, which is four spacings of the lower half of the modes. The modes have Bose–Einstein statistics, and the structure is frozen at every temperature. Anharmonicity, the long free paths of sound waves, any electrons' heat and a film's interfaces are left out.", "known_error": "It usually reads low, and it failed its check on changes. For about 35 chalcogenide glasses and films at room temperature, it gave a median of about 0.75 of the measured value, and 0.6 to 1.15 for eight in ten. Most bulk selenides read about 0.7, as did Ge₂Sb₂Te₅, the best-measured film, while one laboratory's films and two Te-rich glasses mostly read high. It followed the changes among bulk Ge–Ga–Se glasses, but among like tellurides it did worse than assuming none. Other temperatures are unchecked, and many such glasses soften or crystallise below 600 K.", "at_300_k_w_per_m_k": 0.142, "along_x_y_and_z_at_300_k_w_per_m_k": [0.133, 0.148, 0.144], "by_temperature_w_per_m_k": {"100 K": 0.13, "150 K": 0.136, "200 K": 0.139, "250 K": 0.141, "300 K": 0.142, "400 K": 0.143, "500 K": 0.143, "600 K": 0.143}}, "run_times": ["r²SCAN+rVV10 relaxation, perturbation theory and Allen–Feldman sums in our DFT code (97 atoms): 863 s on 16 vCPUs (AMD EPYC)."]}